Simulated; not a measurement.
{"formula": "Ca4SbAsO", "space_group": "I4mm", "property": "surface energy and band edges", "of": {"face": "(0 0 1)", "terminations": ["Ca, with As at 0.46 Å beneath it as cut", "Ca, with Sb at 0.70 Å beneath it as cut"]}, "method": {"name": "r²SCAN on a slab", "program": "dft"}, "notes": ["The cut breaks 4.7 Ca–As (2.95 Å) and 4.7 Ca–Sb (3.18 Å) bonds per nm², for the two new faces together.", "The slab's two sides differ, so its energy and stress are their means, and any pair of numbers is in the order of the terminations.", "The slab is bare and stoichiometric. A learned potential (PET-OMat) chose its cut.", "The values leave out spin–orbit coupling.", "The remaining notes are on the crystal's structure and ground state.", "The gap in r²SCAN is typically 20 to 30% too narrow, by our tests.", "With spin–orbit coupling a gap in r²SCAN is usually too narrow, so it needn't be nearer the real one than the gap without."], "caution": "Some of these results are doubtful; see the notes after them.", "structure": {"cell": {"a": 4.594, "c": 16.121}, "sites": [["Ca", "2a", 0, 0, 0], ["Ca", "2a", 0, 0, 0.3458], ["Ca", "4b", 0, 0.5, 0.1581], ["Sb", "2a", 0, 0, 0.8026], ["As", "2a", 0, 0, 0.5286], ["O", "2a", 0, 0, 0.1462]], "relaxed_in": "r²SCAN", "starting_structure": "a calculated one, made by putting other elements into a structure from the Materials Project or the Crystallography Open Database and relaxing it with the learned potential PET-OMat", "slab": {"atoms": 21, "thickness_A": 24.2, "surface_cell": {"a": 4.59, "b": 4.59, "gamma": 90.0}}}, "values": {"mean_surface_energy_J_per_m2": null, "ionisation_energy_eV": null, "electron_affinity_eV": null}, "ground_state": {"method": "r²SCAN", "program": "dft", "energy_above_hull_meV_per_atom": 1, "magnetic_order": "none"}, "notes_on_the_results": {"notes": ["As cut, the slab has an electric field inside, from a polar cut or from charge that passes between its sides, and it wasn't relaxed. Another termination of this face needn't have one. Such a field tilts a slab's levels, and makes its energy depend on its thickness. So its figures are unreliable, and none is given as a value."], "on_the_method": {"known_error": "None applies, since it gives no value."}}, "run_times": {"this_property": ["The learned potential PET-OMat, first guess at the structure, which DFT may not use (7 atoms): 12 s on 4 vCPUs (AMD EPYC).", "The learned potential PET-OMat, screening and relaxations of candidate slabs, 4 runs (at most 128 atoms): from 38 s (1 face) to 3.5 min (13 faces) on 16 vCPUs, summing to 5.5 min.", "r²SCAN single point, 11 runs: from 13 s (7 atoms, 75 k-points) to 3.7 min (7 atoms, 1,260 k-points) on 4 vCPUs (Intel Xeon), summing to 14 min.", "r²SCAN single point, 16 runs: from 18 s (21 atoms, 144 k-points, cell with vacuum) to 16 min (84 atoms, 48 k-points, cell with vacuum) on 16 vCPUs, summing to 53 min.", "r²SCAN relaxation in a fixed cell, 4 runs (cell with vacuum): from 22 s (28 atoms, 6 k-points, 5 steps) to 3.4 min (84 atoms, 4 k-points, 7 steps) on 16 vCPUs, summing to 5.6 min.", "r²SCAN single point with band energies, 2 runs (cell with vacuum): 2.6 min (42 atoms, 12 k-points, bands at 20 k-points) and 6.5 min (84 atoms, 10 k-points, bands at 18 k-points) on 16 vCPUs (Intel Xeon).", "r²SCAN single point with band energies (7 atoms, 75 k-points, bands at 1 k-point): 9 s on 4 vCPUs (Intel Xeon).", "HSE06 single point with band energies (7 atoms, 75 k-points, bands at 2 k-points): 12 s on 16 vCPUs (AMD EPYC).", "HSE06 single point, 2 runs (cell with vacuum): 73 s (56 atoms, 3 k-points) and 76 s (28 atoms, 4 k-points) on 16 vCPUs.", "Together these used 21 vCPU-hours.", "These runs were for 6 cuts of its faces together."]}}